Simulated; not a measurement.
{"property": "binding of a point defect to a dislocation", "host": "Ge", "host_structure": "diamond-cubic", "dislocation": "Lomer edge dislocation", "burgers_vector": "1/2⟨110⟩, 4.02 Å long", "line": "⟨110⟩", "glide_plane": "{001}", "form": "5/7 ring (rings as seen along the line)", "defect": "B in place of Ge", "series": ["Substitutes for Ge, and its vacancy, at the Lomer edge dislocation in Ge, by defect", "B in place of Ge at the dislocations of Ge, by dislocation", "Substitutional B at the Lomer edge dislocation in diamond-cubic elements, by host"], "definition": "The defect's energy in the perfect crystal less that at its best place found at the core, each over the same cell without it, so that a positive value means attraction. The defect is defined by the atoms added and removed, and may take any shape. The main value has the Fermi level 12% of the way up each method's own gap, which is about as near to the middle as the clean cores stay neutral in HSE06, and on each side the charge that HSE06 makes stable there, among those found. The cores' own bands keep their filling.", "cell": "A periodic cell of 560 atoms, 16.1 Å long along the line, has two straight dislocations of opposite sign. Each lies 20 Å from the nearest other, and the cell was strained to cancel its mean stress, except along the line. One dislocation takes the defect.", "method": "Plane-wave PAW DFT in our DFT code, at 0 K, with no vibrations or spin–orbit coupling. Every run has a cutoff of 330 eV (the middle of its fade, and below the program's default for many elements), with our DFT code's larger frozen core for Ge, and Gaussian smearing of 0.01 eV. r²SCAN relaxed the structures, at its own lattice. The values in HSE06 and a dielectric-dependent r²SCAN hybrid (5.6% exact exchange, which is 1/ε∞ in r²SCAN) are single points on those. Each supercell's energy follows our DFT code's search for lower electronic states, magnetic ones included. The reference is a perfect supercell of 576 atoms with the same length along the line. Forces are under 0.02 eV/Å, at the k-point (¼, ¼, ¼). Charged cells have Kumagai and Oba's correction, with r²SCAN's static permittivity (a mean of 17.7), and the two cells are aligned by the potential at the atoms farthest from the cores. A charge counts only where our own test finds its carriers bound to the defect, and not spread through the cell or along a core. A carrier that only a hybrid's own relaxation would trap is missed.", "search": "At the core the learned potential PET-MAD made 60 relaxations, from unlike sites and from random leaps. At each charge of the main search another learned potential relaxed 40 starts. DFT relaxed 10 structures: the lowest of those and some sites picked for their strain or bonding, and at other charges its own lowest and some with a bond opened. The perfect crystal was searched likewise, with 3 in DFT.", "known_errors": "This kind of calculation missed its small check against measurements. In Si, r²SCAN binds neutral O 44% and neutral B 90% more strongly than measured, and neutral Au 53% more weakly, though measurements average over sites. A weaker check of sites, mostly against images of nitride alloys, passed with 9 of 10: in eight cases in GaN, AlN and diamond (four from one experiment) r²SCAN puts the solute on the observed side of the core, as its size alone would, and in GaN it picks the dislocation that gathers more Al, but not the one that gathers more Mg. Binding energies in other hosts, and the charge levels, are unchecked. In 15 repeats, a cell with 1.8 times the atoms changed r²SCAN's binding by 0.025 eV (3%) on average, and by up to 0.08 eV (20%) for a charged dopant in GaAs. In 5, a longer line changed it by 0.016 eV (1%) on average. In 29 random cases, two searches from different seeds, one twice as wide and neither with exchanges of atoms, gave main values within 0.05 eV in 25. For a vacancy and an interstitial in SiC they differed by 0.6 and 0.7 eV (19 and 66%). In 6 cases the energy at some charge differed by over 0.1 eV, so the other charges and the levels are less sure. On 67 bindings in 14 semiconductors, r²SCAN in VASP differed by 0.024 eV (2%) on average, and at most by 0.18 eV (43%), for Cu in InP. That leaves out five in which VASP ended in another spin state, and those in which it gave no value. In 58 tests of r²SCAN, PBEsol and RPBE on small cells, these settings gave forces within 0.5% of those at 600 eV with the default cores.", "doubts": ["Some of these results are doubtful; see the notes after them."], "charge": {"at_the_core": -1, "in_the_perfect_crystal": -1}, "binding_energy_eV": {"r²SCAN": 0.74, "HSE06": 0.76, "dielectric-dependent r²SCAN hybrid": 0.76}, "agreement": "All find attraction. They span 0.02 eV, or 3% of their mean size.", "by_charge": {"+1": {"r²SCAN at the core": "leaves holes in a band", "r²SCAN in the perfect crystal": "leaves holes in a band"}, "0": {"r²SCAN at the core": "leaves holes in a band", "r²SCAN in the perfect crystal": "leaves holes in a band"}, "−1": {"r²SCAN at the core": "4 Ge at 2.06–2.09 Å, 0.0 μB", "r²SCAN in the perfect crystal": "4 Ge at 2.15 Å, 0.0 μB", "binding_eV": {"r²SCAN": 0.74, "HSE06": 0.76}}}, "charge_levels": {"about": "Transitions between the charges that count, in eV above the perfect crystal's valence edge, so with no shallow, hydrogen-like ones. HSE06 has only the charges that r²SCAN makes stable in or near its gap, at the core or in the crystal. The core's are given only within the window in which the clean core stays neutral, as judged by the clean array's bands and by opening a bond to trap two carriers.", "HSE06": {"crystal's_gap": 0.77, "in_the_perfect_crystal": "none found", "window": [0.05, 0.14], "at_the_core": "none found", "binding_eV_with_the_Fermi_level_at_the_window's_ends": [0.76, 0.76]}}, "by_place": {"about": "r²SCAN's binding at each unlike place that it relaxed, with the charge −1 there and in the perfect crystal. ", "columns": ["x from the core's middle (Å)", "y", "the clean site's volume (% over the crystal's)", "nearest atoms", "binding (eV)"], "rows": [[0.0, 4.5, -10.7, "4 Ge at 2.06–2.09 Å", 0.74], [1.7, 3.0, -6.7, "4 Ge at 2.06–2.13 Å", 0.44], [-1.2, 1.7, 2.8, "4 Ge at 2.10–2.19 Å", 0.04], [10.1, -7.6, 0.1, "4 Ge at 2.12–2.17 Å", 0.03, "between the dislocations"], [0.0, -3.0, 22.3, "4 Ge at 2.19–2.41 Å", -0.98]]}, "structures_in_r²SCAN": {"about": "Of the main states. Atoms are given in Å from the guest, with z along the line, and at the core y normal to {001}. The crystal's nearest neighbours are 2.46 Å apart. A Löwdin charge depends on its basis, and suits only a comparison of the two places.", "clean_core": {"period_ang": 4.02, "in_8.03_ang_of_line": {"rings_of_3_4_5_or_7_atoms": {"5": 4, "7": 4}, "atoms_without_their_four_usual_neighbours": {}}, "shortest_and_longest_bonds_ang": {"Ge–Ge": [2.37, 2.69]}, "least_and_greatest_bond_angle_deg": [97, 129]}, "at_the_core": {"ang_from_the_core's_middle": 4.5, "side": "the extra half-plane's (compressed)", "clean_site's_Voronoi_volume_percent_over_the_crystal's": -10.7, "clean_site's_neighbours": {"Ge": 4}, "electron's_potential_energy_at_the_clean_site_over_the_far_atoms'_eV": 0.43, "nearest_atoms": "4 Ge at 2.06–2.09 Å", "ang_off_its_site": 0.04, "host_atoms_that_moved_over_0.3_bonds": 0, "Lowdin_charge_e": -0.65, "moment_added_to_the_cell_muB": 0.0, "charge_correction_eV": 0.03, "atoms": ["B 0.00 0.00 0.00", "Ge -1.58 -1.32 0.00", "Ge 1.58 -1.32 0.00", "Ge 0.00 1.15 -1.74", "Ge 0.00 1.15 1.74", "Ge 1.24 -2.77 -1.96", "Ge 1.24 -2.77 1.96", "Ge -1.24 -2.77 -1.96", "Ge -1.24 -2.77 1.96", "Ge 3.71 -0.23 0.00", "Ge -3.71 -0.23 0.00", "Ge -1.93 2.57 -1.97", "Ge 1.93 2.57 1.97", "Ge -1.93 2.57 1.97", "Ge 1.93 2.57 -1.97", "Ge 0.00 0.06 3.92", "Ge 0.00 0.06 -3.92"]}, "in_the_perfect_crystal": {"nearest_atoms": "4 Ge at 2.15 Å", "ang_off_its_site": 0.0, "host_atoms_that_moved_over_0.3_bonds": 0, "Lowdin_charge_e": -0.58, "moment_added_to_the_cell_muB": 0.0, "charge_correction_eV": 0.04, "atoms": ["B 0.00 0.00 0.00", "Ge 0.00 2.15 0.00", "Ge -2.03 -0.72 0.00", "Ge 1.01 -0.72 1.76", "Ge 1.01 -0.72 -1.76", "Ge -1.12 3.21 -1.95", "Ge -3.40 -0.01 -1.95", "Ge -1.12 3.21 1.95", "Ge -3.40 -0.01 1.95", "Ge 2.25 3.21 0.00", "Ge -2.28 -3.19 0.00", "Ge 3.39 -0.01 -1.97", "Ge 3.39 -0.01 1.97", "Ge 1.14 -3.19 1.97", "Ge 1.14 -3.19 -1.97", "Ge 0.01 -0.01 3.93", "Ge 0.01 -0.01 -3.93"]}}, "notes_on_the_results": {"doubts": ["In r²SCAN the clean cell would itself take up charge at that Fermi level, so the neutral line isn't the true reference there.", "Our DFT code warned of gap_may_close in HSE06 and the dielectric-dependent r²SCAN hybrid.", "So whatever happens over about 5 Å from a core may owe more to the cell than to a lone dislocation."]}, "run_times": ["r²SCAN relaxation of the host alone in the dipole's cell, with a search for lower electronic states, in our DFT code (560 atoms): 370 s on 32 vCPUs (AMD EPYC).", "a search of a defect's sites and shapes, with the learned potential PET-MAD, 2 runs (560 to 576 atoms): 164 to 233 s each on 16 vCPUs (AMD EPYC).", "r²SCAN relaxation of the defect in the dipole's cell, with a search for lower electronic states, in our DFT code, 10 runs (560 atoms): 461 to 1,644 s each on 32 vCPUs (AMD EPYC, Intel Xeon).", "relaxations with a learned potential, and not DFT, 6 runs (560 to 576 atoms): 4 to 7 s each on one shared H100.", "HSE06 single point of the defect in the dipole's cell, with a search for lower electronic states, in our DFT code (560 atoms): 49 s on one H200.", "HSE06 single point of the host alone in the dipole's cell, with a search for lower electronic states, in our DFT code (560 atoms): 45 s on one H200.", "r²SCAN relaxation of carriers that the clean core traps, in the dipole's cell, with a search for lower electronic states, in our DFT code, 2 runs (560 atoms): 383 to 656 s each on 32 vCPUs (AMD EPYC).", "dielectric-dependent r²SCAN hybrid single point of the defect in the dipole's cell, with a search for lower electronic states, in our DFT code (560 atoms): 57 s on one H200.", "dielectric-dependent r²SCAN hybrid single point of the host alone in the dipole's cell, with a search for lower electronic states, in our DFT code (560 atoms): 55 s on one H200.", "r²SCAN relaxation of the host alone in the perfect supercell, with a search for lower electronic states, in our DFT code (576 atoms): 359 s on 32 vCPUs (AMD EPYC).", "r²SCAN relaxation of the defect in the perfect supercell, with a search for lower electronic states, in our DFT code, 3 runs (576 atoms): 363 to 486 s each on 32 vCPUs (AMD EPYC).", "HSE06 single point of the defect in the perfect supercell, with a search for lower electronic states, in our DFT code (576 atoms): 48 s on one H200.", "HSE06 single point of the host alone in the perfect supercell, with a search for lower electronic states, in our DFT code (576 atoms): 46 s on one H200.", "dielectric-dependent r²SCAN hybrid single point of the defect in the perfect supercell, with a search for lower electronic states, in our DFT code (576 atoms): 58 s on one H200.", "dielectric-dependent r²SCAN hybrid single point of the host alone in the perfect supercell, with a search for lower electronic states, in our DFT code (576 atoms): 62 s on one H200."]}